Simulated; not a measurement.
{"formula": "AuAsOS", "space_group": "P2_1", "property": "point defect", "of": {"defect": "O on S's site", "site": ["S", "2a", 0.2229, 0.2003, 0.8141]}, "method": {"name": "HSE06 supercell at one k-point, with the atoms held where r²SCAN left them after a search in PBEsol, and corrected for its size", "program": "VASP 6.6.1, with our DFT code for the band gap and the permittivities, and pydefect 0.10.1 for the correction"}, "notes": ["An electron that might trap itself beside it wasn't sought. Only the nearest neighbours are listed, so longer bonds may be left out.", "The remaining notes are on the crystal's structure and ground state.", "In our tests on compounds of Rh, Ir, Pd, Pt or Au with oxygen or a halogen, the gap in r²SCAN was typically 30 to 50% narrower than HSE06's, which may itself be too wide.", "With spin–orbit coupling a gap in r²SCAN is usually too narrow, so it needn't be nearer the real one than the gap without."], "caution": "Some of these results are doubtful; see the notes after them.", "structure": {"cell": {"a": 6.607, "b": 4.559, "c": 12.325, "beta": 98.16}, "sites": [["Au", "2a", 0.0544, 0, 0.1866], ["Au", "2a", 0.3406, 0.2102, -0.0003], ["As", "2a", 0.0335, 0.7502, 0.5926], ["As", "2a", 0.452, 0.3899, 0.7046], ["O", "2a", 0.0804, -0.077, 0.466], ["O", "2a", 0.2971, 0.6286, 0.6151], ["S", "2a", 0.2229, 0.2003, 0.8141], ["S", "2a", 0.3598, 0.2465, 0.1874]], "relaxed_in": "r²SCAN", "starting_structure": "a calculated one from the Open Quantum Materials Database"}, "values": {"host_band_gap_eV": 2.87, "stable_charges": [0, -2], "transition_levels": [{"charges": "0/-2", "above_valence_band_eV": 2.3, "below_conduction_band_eV": 0.57}]}, "ground_state": {"method": "r²SCAN", "program": "our DFT code", "energy_above_hull_meV_per_atom": 65, "magnetic_order": "none"}, "notes_on_the_results": {"notes": ["Charges from +2 to −2 were calculated, in a supercell of 64 atoms whose images lie 11.3 Å apart. There, at one mean-value k-point, away from Γ, VASP relaxed 19 defect structures with PBEsol, and then, with r²SCAN, the best at each charge that the defect held. A relaxation stops, often at its first step in the second functional, once it is predicted to gain under 4 meV more in the first or 8 meV in the second, and that gain is counted. One that runs out of steps may have up to 50 meV left. The size correction (after Kumagai and Oba) uses a static permittivity of 6.1 to 8.6 by axis. Of two sites it is on the one that is lowest at a charge of 0, by 0.09 eV in PBEsol. Its other charges were started only there, and on another site its levels may differ.", "VASP then ran HSE06 on three of the defect's structures and on the perfect cell, with the atoms held. Those are the states that were stable in r²SCAN or might become so, and the hybrid hasn't tested any other charge. The valence-band top is the perfect cell's highest level, moved by r²SCAN's step from its k-point to the true top, and the gap of 2.9 eV is HSE06's by our DFT code. These values leave out spin–orbit coupling, which narrows the ground state's gap by 0.14 eV.", "As the Fermi level rises through the gap, the defect's charge goes from 0 to −2. (0/−2) lies 2.30 eV above the valence-band top and 0.57 eV below the conduction-band bottom. It takes more than one electron at once (negative U), and there the charge −1 lies 0.95 eV higher. No positive state was found to be stable in the gap.", "Counting from the valence-band top, the study from r²SCAN's energies, in the same gap, has (0/−2) at 2.13 eV.", "At a charge of 0, it has 1 As at 1.79 Å and 2 Au at 2.09 to 2.11 Å, where S had 2 Au at 2.28 to 2.31 Å and 1 As at 2.33 Å, and lies 0.7 Å off the site. At a charge of −2, it has 1 As at 1.70 Å, where S had 2 Au at 2.28 to 2.31 Å and 1 As at 2.33 Å (of which 2 Au are now 3.33 to 3.94 Å away), and lies 1.6 Å off the site, and one Au atom has moved 1.8 Å towards the defect's site.", "At a charge of −2 at least one starting structure didn't settle, or rearranged the whole cell, and is left out.", "HSE06 often makes so wide a gap too narrow, by a few tenths of an eV or, in the widest, by over 2 eV, so levels may lie further from one edge or both than is given, and one just inside the true gap may be missed.", "The remaining notes are on the crystal's structure and ground state.", "The crystal's relaxation moved far from the starting structure."], "on_the_method": {"known_error": "This sort of defect wasn't checked systematically, but donors' levels deeper than 0.1 eV were 0.3 eV from measured ones on average, and anion vacancies' 0.5 eV."}}, "run_times": {"this_property": ["Our DFT code, r²SCAN single point (16 atoms, 32 k-points): 29 s on 4 vCPUs (Intel Xeon).", "Our DFT code, HSE06 single point with band energies (16 atoms, 32 k-points, bands at 6 k-points): 2.5 min on 16 vCPUs (AMD EPYC).", "Our DFT code, r²SCAN single point with band energies (16 atoms, 70 k-points, bands at 4 k-points): 69 s on 4 vCPUs (Intel Xeon).", "Our DFT code, r²SCAN DFPT Γ-point phonons, permittivity and Born charges with their ground state (16 atoms, 40 k-points, further k-points of its own for the field's response): 53 s on 16 vCPUs (AMD EPYC).", "pydefect, finite-size charge corrections, 19 runs: 1 to 3 s each on 4 vCPUs, summing to 44 s.", "Its runs, timed or not, include those on the perfect crystal, and the semilocal search for the defect's structures."]}}